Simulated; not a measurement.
{"formula": "Cs2BeBr4", "space_group": "P2_1/m", "property": "orbital make-up of the electronic states", "method": {"name": "r²SCAN+rVV10, with Löwdin's projections of the states", "program": "our DFT code", "known_error": "In our tests on 61 crystals, our DFT code and VASP agreed within 0.05 eV on a centre and 1 point on a share nine times in ten, but another choice of orbitals often changes a share by 10 to 60% of itself, and typically moves a centre by 0.1 eV, or by 0.3 for an early metal's d and 0.7 for a metal's p."}, "notes": ["Our DFT code projects the states on free atoms' orbitals, made orthogonal by Löwdin's method, and our own script averages over energy, so counts and shares are approximate.", "A shell's centre is the mean energy of the middle 80% of its filled states, over all its element's atoms, and its marks are the means around their 10% and 90% points. Its count includes its share of the bonds, so a formally empty shell has one too.", "Energies are from the valence-band top, and states are counted down to −17 eV. A shell may have gaps between its marks, so its centre is a mean and needn't be a level. Weight in a distant band can pull a mark far out, and the centre too.", "The shares of the highest filled and the lowest empty state are means over any states that are degenerate with them. Those within 0.3 eV can differ, since a flatter band nearby can outweigh that state.", "The empty d shell of Cs isn't projected on, so the other atoms' shares take in part of that weight.", "These states are calculated without spin–orbit coupling, which would split Br 4p and Cs 5p.", "The remaining notes are on the crystal's structure and ground state.", "The gap of a halide in r²SCAN+rVV10 is typically 25 to 35% too narrow, by our tests."], "caution": "Some of these results are doubtful; see the notes after them.", "values": {"filled_shells": {"Cs 5p": {"electrons_per_atom": 6.0, "centre_eV": -6.64, "lower_mark_eV": -6.8, "upper_mark_eV": -6.4}, "Br 4p": {"electrons_per_atom": 5.5, "centre_eV": -1.22, "lower_mark_eV": -2.9, "upper_mark_eV": -0.4}}, "shares_within_0.3_eV_of_the_valence_band_top_percent": {"Br 4p": 98, "the rest": 2}, "shares_within_0.3_eV_of_the_conduction_band_bottom_percent": {"Br 4p": 2, "the rest": 98}, "shares_of_the_highest_filled_state_percent": {"Br 4p": 99, "the rest": 1}, "shares_of_the_lowest_empty_state_percent": {"Br 4p": 1, "the rest": 99}}, "structure": {"cell": {"a": 7.029, "b": 7.319, "c": 9.74, "beta": 98.59}, "sites": [["Cs", "2e", 0.1966, 0.25, 0.379], ["Cs", "2e", 0.6891, 0.25, 0.9718], ["Be", "2e", 0.1868, 0.25, 0.7694], ["Br", "2e", 0.1917, 0.25, 0.0004], ["Br", "2e", 0.8924, 0.25, 0.6603], ["Br", "4f", 0.3362, 0.0058, 0.7121]], "relaxed_in": "r²SCAN+rVV10", "starting_structure": "a calculated one from the Alexandria database"}, "ground_state": {"method": "r²SCAN+rVV10", "program": "our DFT code", "energy_above_hull_meV_per_atom": 16, "magnetic_order": "none"}, "notes_on_the_results": {"notes": ["The highest energy at which Cs 5p holds most of the states is −6.38 eV, and the next band begins 2.55 eV above that.", "The rest of the states lies in shells that aren't named, such as most elements' outer s, or in no orbital, as between the atoms. At the conduction-band bottom it is so large that the named shells are a poor description. Most metals' empty p shells aren't projected on, so their neighbours' counts and shares take in part of that weight.", "The remaining notes are on the crystal's structure and ground state.", "The crystal lies 16 meV per atom above another structure of this formula, one built by analogy with a form of Cs₂ZnBr₄, in space group Pnma."]}, "run_times": {"this_property": ["Our DFT code, r²SCAN+rVV10 single point with density of states (14 atoms, 48 k-points, 384-point k-mesh for the density of states): 44 s on 16 vCPUs (Intel Xeon)."]}}